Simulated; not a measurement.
{"formula": "C12H11BrO4S", "space_group": "P-1", "property": "spin–orbit splittings at the band edges", "method": {"name": "r²SCAN with spin–orbit coupling", "program": "dft", "known_error": "In our tests on 11 semiconductors with no atom heavier than tellurium, r²SCAN's split-off energies were typically 5% under the measured ones (in Carrier and Wei, arXiv:cond-mat/0403409), while its gaps are usually too narrow, and its spin splittings have had only one test against measurement (Sakano et al., arXiv:1205.3005)."}, "notes": ["The bands, and so the gap, were made self-consistent with spin–orbit coupling, with no atom moved.", "The crystal has an inversion, which with time reversal keeps every level twofold, so no band's spins are split.", "Coordinates of k are in the reciprocal axes of the conventional cell.", "The remaining notes are on the crystal's structure and ground state.", "In a crystal of molecules, the gap in r²SCAN+rVV10 was typically 35 to 45% narrower than by G₀W₀ in our tests."], "caution": "The crystal's structure or ground state is in some doubt; see the notes after the results.", "structure": {"cell": {"a": 7.798, "b": 8.53, "c": 10.077, "alpha": 79.87, "beta": 78.5, "gamma": 68.17}, "sites": [["C", "2i", -0.0085, 0.277, 0.0581], ["C", "2i", 0.0067, 0.8789, 0.2623], ["C", "2i", 0.0189, 0.7135, 0.4875], ["C", "2i", 0.0499, 0.2315, 0.6367], ["C", "2i", 0.1381, 0.9383, 0.2908], ["C", "2i", 0.151, 0.7721, 0.5156], ["C", "2i", 0.2051, 0.8852, 0.4161], ["C", "2i", 0.2323, 0.0514, 0.2191], ["C", "2i", 0.3441, 0.0609, 0.303], ["C", "2i", 0.3972, 0.3378, 0.2309], ["C", "2i", 0.4787, 0.5815, 0.1506], ["C", "2i", 0.4756, 0.1527, 0.286], ["H", "2i", 0.0304, 0.6336, 0.8697], ["H", "2i", 0.0297, 0.6562, 0.0435], ["H", "2i", 0.032, 0.372, 0.4368], ["H", "2i", 0.0497, 0.082, 0.8329], ["H", "2i", 0.0992, 0.7982, 0.91], ["H", "2i", 0.2056, 0.732, 0.6117], ["H", "2i", 0.4126, 0.6583, 0.2349], ["H", "2i", 0.3809, 0.6129, 0.0783], ["H", "2i", 0.3999, 0.9077, 0.7855], ["H", "2i", 0.3931, 0.3975, 0.8986], ["H", "2i", 0.4784, 0.8562, 0.6166], ["O", "2i", 0.2495, 0.9932, 0.9722], ["O", "2i", 0.2373, 0.417, 0.213], ["O", "2i", 0.3282, 0.9622, 0.4241], ["O", "2i", 0.4667, 0.5963, 0.7974], ["S", "2i", 0.2326, 0.1372, 0.0472], ["Br", "2i", 0.2355, 0.3105, 0.6692]], "relaxed_in": "r²SCAN+rVV10", "starting_structure": "a measured one from the Crystallography Open Database"}, "values": {"r²SCAN_gap_without_the_coupling_eV": 3.41, "r²SCAN_gap_with_the_coupling_eV": 3.41, "valence_top_at": "zone-boundary point k = (0.5, 0.5, 0)", "conduction_bottom_at": "zone-boundary point k = (0, 0.5, 0.5)", "valence_spin_splitting_meV": 0, "valence_spin_splitting_coefficient_α_eV_Å": 0, "conduction_spin_splitting_meV": 0, "conduction_spin_splitting_coefficient_α_eV_Å": 0}, "ground_state": {"method": "r²SCAN+rVV10", "program": "dft", "energy_above_hull_meV_per_atom": 268, "magnetic_order": "none"}, "notes_on_the_results": {"notes": ["Without the coupling, neither edge is a threefold level that lies clear of the other bands, so no split-off energy is given.", "The remaining notes are on the crystal's structure and ground state.", "The crystal's relaxation moved far from the starting structure.", "Its volume ends 9% smaller and its cell's b ends 6% shorter than in the measured structure from which it began. The calculation leaves out thermal and zero-point expansion."]}, "run_times": {"this_property": ["r²SCAN single point, 2 runs (58 atoms): 16 s (18 k-points) and 35 s (75 k-points) on 16 vCPUs (Intel Xeon).", "r²SCAN single point with band energies, 3 runs (58 atoms, 18 k-points): from 11 s (bands at 61 k-points) to 25 s (bands at 60 k-points) on 16 vCPUs (AMD EPYC), summing to 57 s.", "r²SCAN+SOC single point with band energies (58 atoms, 18 k-points, with a search for the band edges over many further k-points): 33 s on 16 vCPUs (Intel Xeon).", "Together these used 38 vCPU-minutes."]}}